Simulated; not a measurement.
{"formula": "CaY2Cu", "space_group": "P4/mmm", "property": "relaxed structure and formation energy", "method": {"name": "r²SCAN", "program": "dft", "known_error": "On alloys and other crystals with few anions or none in our tests, it missed measured formation enthalpies by 0.05 eV per atom and volumes by 1.5% on average. Its competing phases and elements may have used any of our builds. Put on one zero, their energies agreed within 0.13 meV per atom in nine of ten, but about one magnetic run in fifty ended in another state."}, "notes": ["A learned potential took the relaxation's first steps, and DFT finished it. No distortion of lower symmetry was looked for, except any that an order of spins or orbitals brings, so the crystal may be unstable against one.", "The hull is built from a list of measured and predicted phases of these elements, in the same method. Most of those were relaxed by a learned potential and then loosely by DFT, which in a few left the potential's cell as it was.", "In our tests the cohesive energies of 22 transition metals missed by 0.4 eV per atom on average, and a compound carries its elements' errors in proportion.", "The states at the Fermi level are averaged over about 0.1 eV.", "The formation energy is relative to fcc Ca, hcp Y (ferromagnetic in r²SCAN, unlike the real metal; the moments lower that metal by about 40 meV per Y atom) and fcc Cu.", "Our list of phases has no other structure of this formula, so none was compared."], "values": {"formation_energy_eV_per_atom": -0.041, "energy_above_hull_meV_per_atom": 81, "cohesive_energy_eV_per_atom": 3.6, "band_gap_eV": 0.0, "states_at_fermi_level_per_eV_per_atom": 0.87, "unenhanced_sommerfeld_coefficient_mJ_per_K2_per_mol_of_atoms": 2.05, "density_g_per_cm3": 4.01, "volume_Å3_per_atom": 29.17, "magnetic_order": "none", "dimensions_of_bonding": 3, "is_polar": false, "nearest_neighbours_Å": {"Y–Cu": 2.99, "Ca–Ca": 3.54}, "neighbours": {"Ca": "4 Ca at 3.54 Å and 8 Y at 3.93 Å [cuboctahedron]", "Y": "4 Cu at 2.99 Å, 5 Y (1 at 3.27 and 4 at 3.54 Å) and 4 Ca at 3.93 Å", "Cu": "8 Y at 2.99 Å [cube]"}, "shortest_distances_of_other_pairs_Å": {"Cu–Cu": 3.54}, "lowest_mixture_of_other_formulas": [{"formula": "YCu", "space_group": "Pnma", "share_of_atoms": 0.5, "formation_energy_eV_per_atom": -0.242, "structure_is_from": "the Materials Project"}, {"formula": "Ca", "share_of_atoms": 0.25}, {"formula": "Y", "share_of_atoms": 0.25}], "energy_above_that_mixture_meV_per_atom": 81}, "structure": {"cell": {"a": 3.538, "c": 9.321}, "sites": [["Ca", "1a", 0, 0, 0], ["Y", "2h", 0.5, 0.5, 0.3248], ["Cu", "1b", 0, 0, 0.5]], "relaxed_in": "r²SCAN", "before_relaxation": {"source": "a calculated one from the Alexandria database", "space_group": "P4/mmm", "cell": {"a": 3.541, "c": 9.284}, "sites": [["Ca", "1a", 0, 0, 0], ["Y", "2h", 0.5, 0.5, 0.3208], ["Cu", "1b", 0, 0, 0.5]]}}, "notes_on_the_results": {"notes": ["No lower state came from starting with parallel spins."]}, "run_times": {"relaxation_and_ground_state": ["The learned potential PET-MAD, first guess at the structure, which DFT may not use (4 atoms): 10 s on 4 vCPUs (AMD EPYC).", "r²SCAN single point, 4 runs (4 atoms): from 6 s (294 k-points, light settings) to 8 s (294 k-points, spin-polarised, light settings) on 4 vCPUs (AMD EPYC), summing to 30 s.", "r²SCAN relaxation (4 atoms, 324 k-points, 4 steps): 10 s on 4 vCPUs (AMD EPYC).", "r²SCAN relaxation (4 atoms, 1,690 k-points, 4 steps): 13 s on 16 vCPUs (AMD EPYC).", "r²SCAN single point with band energies (4 atoms, 384 k-points, bands at 186 k-points): 9 s on 4 vCPUs (AMD EPYC).", "Together these used 7.4 vCPU-minutes."]}}